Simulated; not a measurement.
{"formula": "C12H12N2S2", "space_group": "P2_1", "property": "refractive index and optical absorption", "method": {"name": "r²SCAN+rVV10 by independent particles, moved to HSE06's gap, without excitons, local fields, phonons or spin–orbit coupling", "program": "dft", "known_error": "In our tests on three crystals of molecules or rare-gas atoms the refractive index was 6 to 9% too high, partly because their relaxed cells are denser than the measured ones."}, "notes": ["Local fields, which are strong in a molecule or a molecular ion, would lower the index most along its bonds, and can halve the birefringence.", "The onsets rest on HSE06's gap, which is too narrow in such crystals, and leave out excitons, which lower a real edge and so take back much of that error, or reverse it. In our two tests, that gap lay 0.3 and 0.4 eV above the measured edge of absorption.", "Coordinates of k are in the reciprocal axes of the conventional cell.", "The remaining notes are on the crystal's structure and ground state.", "In a crystal of molecules, the gap in r²SCAN+rVV10 was typically 35 to 45% narrower than by G₀W₀ in our tests."], "values": {"refractive_index_at_long_wavelengths": 1.88, "electronic_permittivity": 3.54, "refractive_index_at_589_nm": 1.96, "refractive_index_at_589_nm_by_polarisation": {"along b": 1.66, "at 26° from c": 1.9, "at 37° from a": 2.27}, "birefringence_at_long_wavelengths": 0.504, "birefringence_at_589_nm": 0.61, "abbe_number": 14, "onset_of_direct_absorption_at_1_per_μm_eV": 3.8, "onset_above_band_gap_eV": 0.08, "onset_of_direct_absorption_at_10_per_μm_eV": 3.95, "direct_absorption_at_589_nm_per_μm": 0, "efficiency_of_an_ideal_solar_cell_0.5_μm_thick_by_direct_absorption_percent": 0.3}, "structure": {"cell": {"a": 6.418, "b": 7.087, "c": 12.826, "beta": 100.44}, "sites": [["C", "2a", 0.0017, 0, 0.4037], ["C", "2a", 0.0474, 0.5801, 0.2321], ["C", "2a", 0.0892, 0.0229, 0.8644], ["C", "2a", 0.1462, 0.9666, 0.5018], ["C", "2a", 0.1634, 0.5754, 0.7807], ["C", "2a", 0.2155, 0.4777, 0.6154], ["C", "2a", 0.2398, 0.8726, 0.035], ["C", "2a", 0.3068, 0.0377, 0.889], ["C", "2a", 0.3096, 0.5213, 0.7209], ["C", "2a", 0.3926, 0.9519, 0.9867], ["C", "2a", 0.3718, 0.6079, 0.3476], ["C", "2a", 0.4757, 0.9469, 0.6125], ["H", "2a", -0.0329, 0.6407, 0.2933], ["H", "2a", 0.0732, 0.9104, 0.5668], ["H", "2a", 0.1909, 0.6187, 0.8628], ["H", "2a", 0.2605, 0.7951, 0.1088], ["H", "2a", 0.3036, 0.4336, 0.5552], ["H", "2a", 0.2743, 0.6431, 0.407], ["H", "2a", 0.4012, 0.1038, 0.8373], ["H", "2a", 0.3826, 0.9098, 0.6736], ["H", "2a", 0.4314, 0.3213, 0.4], ["H", "2a", 0.4781, 0.517, 0.7514], ["H", "2a", 0.4659, 0.7335, 0.3377], ["H", "2a", 0.4399, 0.4451, 0.981], ["N", "2a", 0.2478, 0.5579, 0.2461], ["N", "2a", 0.345, 0.9956, 0.5123], ["S", "2a", 0.0091, 0.4012, 0.0381], ["S", "2a", 0.0889, 0.0751, 0.2907]], "relaxed_in": "r²SCAN+rVV10", "starting_structure": "a measured one from the Crystallography Open Database"}, "ground_state": {"method": "r²SCAN+rVV10", "program": "dft", "energy_above_hull_meV_per_atom": 241, "magnetic_order": "none"}, "notes_on_the_results": {"notes": ["Every transition is moved up by 0.76 eV, which makes the least direct gap 3.80 eV, as in HSE06. The band gap in HSE06 is 3.72 eV, and without phonons nothing is absorbed between the two.", "The transition across r²SCAN+rVV10's least direct gap, at the zone-boundary point k = (0.5, 0, 0), is forbidden or nearly so: its Kane energy 2|p|²/m is under 0.01 eV. The first transition at that point whose mean Kane energy is 1 eV or more lies 0.30 eV higher.", "Some polarisation reaches 1 per μm at 3.80 eV, and at 3.95 eV all of them do, a spread of 0.15 eV. The first polarisation lies at 45° from a and the last at 35° from a, 80° apart.", "Up to 11 eV, the mean ε₂, smoothed by 0.1 eV, has 5 peaks, of which the lowest in energy and the most prominent are 6.8 at 4.1 eV, 3.0 at 5.0 eV, 3.4 at 7.1 eV and 3.2 at 10.5 eV.", "The remaining notes are on the crystal's structure and ground state.", "Its volume ends 7% smaller than in the measured structure from which it began. The calculation leaves out thermal and zero-point expansion."]}, "run_times": {"this_property": ["HSE06 single point with band energies (56 atoms, 24 k-points, bands at 4 k-points): 39 s on 32 vCPUs (AMD EPYC).", "r²SCAN+rVV10 single point with independent-particle optics (56 atoms, 36 k-points, 18-point k-mesh for the optics, 220 bands, k·p interpolation between the k-points): 49 s on 16 vCPUs (AMD EPYC).", "r²SCAN+rVV10 single point with independent-particle optics (56 atoms, 36 k-points, 1 k-point for the optics, 79 empty bands): 31 s on 16 vCPUs (AMD EPYC).", "Together these used 42 vCPU-minutes."]}}